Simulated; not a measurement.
{"formula": "MnNi2Zn", "space_group": "Fm-3m", "property": "orbital make-up of the electronic states", "method": {"name": "r²SCAN, with Löwdin's projections of the states", "program": "our DFT code", "known_error": "In our tests on 61 crystals, our DFT code and VASP agreed within 0.05 eV on a centre and 1 point on a share nine times in ten, but another choice of orbitals often changes a share by 10 to 60% of itself, and typically moves a centre by 0.1 eV, or by 0.3 for an early metal's d and 0.7 for a metal's p."}, "notes": ["Our DFT code projects the states on free atoms' orbitals, made orthogonal by Löwdin's method, and our own script averages over energy, so counts and shares are approximate.", "A shell's centre is the mean energy of the middle 80% of its filled states, over all its element's atoms, and its marks are the means around their 10% and 90% points. Its count includes its share of the bonds, so a formally empty shell has one too.", "In our tests against measurement (in arXiv:1505.05245 and arXiv:2007.11150), r²SCAN put the d states of Zn and Cd 1.6 to 3.2 eV too high.", "Energies are from the Fermi level, and states are counted down to −12 eV, or −17 for Zn 3d. A shell may have gaps between its marks, so its centre is a mean and needn't be a level. Weight in a distant band can pull a mark far out, and the centre too.", "Densities of states are of both spins, and are converged to about 5%, except beside narrow peaks and in dips. Those at the Fermi level are averaged over about 0.1 eV, so beside a steep edge they take in its tail.", "The remaining notes are on the crystal's structure and ground state.", "r²SCAN can give a metal moments that are too large, or that the real one lacks, and can choose the wrong order."], "caution": "Some of these results are doubtful; see the notes after them.", "values": {"filled_shells": {"Mn 3d": {"electrons_per_atom": 5.7, "centre_eV": -2.87, "lower_mark_eV": -4.7, "upper_mark_eV": -1.3}, "Ni 3d": {"electrons_per_atom": 8.9, "centre_eV": -2.42, "lower_mark_eV": -4.1, "upper_mark_eV": -1.4}, "Zn 3d": {"electrons_per_atom": 10.0, "centre_eV": -7.41, "lower_mark_eV": -7.6, "upper_mark_eV": -6.8}}, "states_at_the_fermi_level_per_eV_per_atom": 0.25, "mean_states_per_eV_per_atom_in_ranges_from_the_fermi_level": {"−1.5 to 0 eV": 0.67, "−0.3 to 0 eV": 0.23, "0 to 0.3 eV": 0.4, "0 to 1.5 eV": 0.5}, "shares_at_the_fermi_level_percent": {"Ni 3d": 42, "Mn 3d": 17, "Zn 3d": 1, "the rest": 41}, "states_at_the_fermi_level_per_eV_per_atom_of_its_element": {"Mn 3d": 0.17, "Ni 3d": 0.21, "Zn 3d": 0.007}}, "structure": {"cell": {"a": 5.751}, "sites": [["Mn", "4a", 0, 0, 0], ["Ni", "8c", 0.25, 0.25, 0.25], ["Zn", "4b", 0.5, 0.5, 0.5]], "relaxed_in": "r²SCAN", "starting_structure": "a calculated one from the Open Quantum Materials Database"}, "ground_state": {"method": "r²SCAN", "program": "our DFT code", "energy_above_hull_meV_per_atom": 0, "magnetic_order": "ferromagnetic"}, "notes_on_the_results": {"notes": ["Within 1.5 eV of the Fermi level the density of states, per eV and atom and averaged over about 0.1 eV, is highest (1.85) at −1.45 eV. Within 1.5 eV of the Fermi level it is lowest (0.23) at −0.15 eV.", "The rest of the states lies in shells that aren't named, such as most elements' outer s, or in no orbital, as between the atoms. At the Fermi level it is so large that the named shells are a poor description. Most metals' empty p shells aren't projected on, so their neighbours' counts and shares take in part of that weight.", "The remaining notes are on the crystal's structure and ground state.", "The crystal's relaxation moved far from the starting structure.", "The crystal's relaxation began in space group I4/mmm with 4 atoms in the primitive cell, and ended within 0.03 Å of the higher symmetry of space group Fm-3m."]}, "run_times": {"this_property": ["Our DFT code, r²SCAN single point with density of states (4 atoms, 11×11×11 k-mesh, 20×20×20 k-mesh for the density of states, spin-polarised): 29 s on 4 vCPUs (Intel Xeon)."]}}